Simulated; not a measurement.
{"formula": "Mg2[B2O4(OH)](OH)", "space_group": "P2_1/c", "property": "refractive index and optical absorption", "method": {"name": "r²SCAN by independent particles, moved to HSE06's gap, without excitons, local fields, phonons or spin–orbit coupling", "program": "dft", "known_error": "In our tests on 54 crystals with direct gaps over 1.2 eV, it missed the refractive index measured below the gap by 3% on average, while Abbe numbers were about a quarter too high, and absorption near the edge was often only half the measured."}, "notes": ["The onsets share the error of HSE06's gap. In our tests on 19 crystals other than halides to which it gave over 6 eV, HSE06 missed the measured gap, mostly an edge of absorption, by 0.65 eV on average, and was usually too narrow.", "The remaining notes are on the crystal's structure and ground state.", "The gap in r²SCAN is typically 20 to 30% too narrow, by our tests."], "structure": {"cell": {"a": 3.12, "b": 10.386, "c": 12.582, "beta": 95.99}, "sites": [["Mg", "4e", 0.2089, 0.0788, 0.4125], ["Mg", "4e", 0.2632, 0.6371, 0.4953], ["H", "4e", 0.186, 0.118, 0.1951], ["H", "4e", 0.358, 0.7421, 0.1616], ["B", "4e", 0.1241, 0.0485, 0.8066], ["B", "4e", 0.2613, 0.1685, 0.6379], ["O", "4e", 0.1044, 0.0502, 0.2475], ["O", "4e", 0.218, 0.0439, 0.9142], ["O", "4e", 0.2247, 0.1551, 0.748], ["O", "4e", 0.2761, 0.2082, 0.1007], ["O", "4e", 0.2804, 0.0621, 0.5763], ["O", "4e", 0.2936, 0.7054, 0.0912]], "relaxed_in": "r²SCAN", "starting_structure": "a measured one from the Crystallography Open Database"}, "values": {"refractive_index_at_long_wavelengths": 1.6, "electronic_permittivity": 2.58, "refractive_index_at_589_nm": 1.62, "refractive_index_at_589_nm_by_polarisation": {"at 3° from a": 1.57, "along b": 1.63, "nearly perpendicular to the ab plane": 1.64}, "birefringence_at_long_wavelengths": 0.069, "birefringence_at_589_nm": 0.071, "abbe_number": 83, "onset_of_direct_absorption_at_1_per_μm_eV": 7.65, "onset_above_band_gap_eV": 0.16, "onset_of_direct_absorption_at_10_per_μm_eV": 8.78, "direct_absorption_at_589_nm_per_μm": 0, "efficiency_of_an_ideal_solar_cell_0.5_μm_thick_by_direct_absorption_percent": 0.0}, "measured": ["Measured: refractive index 1.649 (szaibelyite, at 589 nm, single value)."], "ground_state": {"method": "r²SCAN", "program": "dft", "energy_above_hull_meV_per_atom": 0, "magnetic_order": "none"}, "notes_on_the_results": {"notes": ["Every transition is moved up by 1.15 eV, which makes the least direct gap 7.49 eV, as in HSE06. That is also its band gap.", "The transition across r²SCAN's least direct gap, at Γ, is allowed: its Kane energy 2|p|²/m is 1.26 eV, as a mean over polarisations. That is summed over the 2 transitions within about 0.03 eV of the lowest.", "Some polarisation reaches 1 per μm at 7.52 eV, and at 8.10 eV all of them do, a spread of 0.58 eV. The first polarisation lies along b and the last at 29° from c, 90° apart.", "Up to 14 eV, the mean ε₂, smoothed, has peaks of 2.7 at 9.9 eV and 2.6 at 11.7 eV."]}, "run_times": {"this_property": ["HSE06 single point with band energies (48 atoms, 12 k-points, bands at 5 k-points): 55 s on 16 vCPUs (AMD EPYC).", "r²SCAN single point with independent-particle optics, 2 runs (48 atoms, 48 k-points): 17 s (1 k-point for the optics, 79 empty bands) and 7.0 min (112 empty bands) on 16 vCPUs (AMD EPYC).", "Together these used 2.2 vCPU-hours."]}}